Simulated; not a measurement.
{"film": "amorphous In–Ga–Zn oxide (In:Ga:Zn = 4:1:1)", "defect": "one added H", "method": "Plane-wave PAW DFT in VASP 6.6.1, with the potentials In_d, Ga_d_GW, Zn, O and H, at 450 eV, in a periodic amorphous cell of about 72 metal atoms, made self-consistent at the one k-point (¼, ¼, ¼). Each run begins with a rough one in PBEsol, which in a charged cell gives a BRMIX warning, as it starts from neutral atoms. Every run is a single point at a structure that r²SCAN relaxed in our DFT code, in a cell that a learned potential had quenched. A defect's structure is a minimum from a search about one site. It needn't be the lowest there, nor its charge the stable one. The cell has one defect for about 100 O, and a uniform background cancels any charge. Its O are matched to the perfect film's by the least movement, which also names any vacant site, and a distance from the defect is from the nearest of that site and its H. r²SCAN and LAK are meta-GGAs, and HSE06 is a screened hybrid. A quadrupole coupling, as NMR sees it, is C_Q = eQV_zz/h, where V_zz is the largest principal value in size of the electric field gradient at the nucleus, with the atoms at rest and no spin. η is that tensor's asymmetry, from 0 to 1, and near 1 the sign of C_Q means little. Q is 2.85783 for ²H, −25.58 for ¹⁷O, 772 for ¹¹⁵In, 107 for ⁷¹Ga and 122 for ⁶⁷Zn, in mb (Pyykkö, Mol. Phys. 116, 1328, 2018), the last good to 8%. The cores are frozen, so their polarisation is left out. The atoms described are any H, any hydroxyl's O, the nearest metal to any H on metal and, where electrons are trapped, the nearby metal or pair of metals whose spheres gain most s electrons in r²SCAN. Beside an H, those must also match the metals that hold the electrons in our DFT code. If that leaves no O or no metal, the most changed one is added, which is that within 4 Å whose 1s level the defect moves most, up or down. In, Ga and Zn count as bonded to O within 2.65, 2.35 and 2.5 Å, and to H within 2.45, 2.2 and 2.25, and H to O within 1.3.", "film's_making": "The film is modelled by 7 cubic, periodic and stoichiometric cells of 174 atoms, with no surface and no hydrogen of their own. A learned potential cooled each from a melt, at 10 K/ps from 1,900 to 700 K, at no pressure. 1 more of this film's cells was dropped for beginning to crystallise. r²SCAN relaxed the cells to zero pressure, though a cube keeps a shear stress of about 1 GPa, and aged them: it put a vacancy (neutral, and +2) or a proton at each O, or a hydride beside each metal atom, relaxed, undid that and relaxed again, and kept any form that was over 0.04 eV lower with no O–O or metal–metal bond. A wider search can still find lower ones. A sputtered or ALD film isn't made so, and its structure may differ.", "known_errors": "Against PySCF's r²SCAN with all electrons in 11 small molecules, the gradients at In, Ga and Zn were on average 10 to 12% too small with the usual potentials, and 2 to 4% with semicore ones, which free the next s and p shells. With either they were about 4% too small at O, and 3% too large at H. In four cells of amorphous InGaZnO₄, semicore potentials raised In's by 10%, Ga's by 9% and Zn's by 4%. No value here is corrected for that. In five defects' cells with the usual potentials, a cutoff of 600 eV or four k-points moved an element's in r²SCAN by under 1% on average. No larger cell was tried, and no second code has repeated a film.", "lab_check": "Against seven measured couplings of Zn, Ga and O in crystalline oxides and hydroxides, r²SCAN's median miss was 20%, which misses our bar of 15%, LAK's 20% and HSE06's 18%. r²SCAN's were 20 to 26% too small at three Ga, 43% at the one Zn, and up to 17% too large at three O. With semicore potentials, which we tried afterwards, its median miss was 18%. We found none at In or H, or in a film.", "series": "Quadrupole couplings: added H atoms in amorphous In–Ga–Zn oxide (In:Ga:Zn = 4:1:1)", "cell": {"name": "cell 4, site 98", "atoms_with_no_defect": "In48 Ga12 Zn12 O102", "side_Å": 13.05, "film's_density_g/cm³": 6.37}, "charge": "−1", "hydrogen_is": "a hydroxyl", "atoms_within_4_Å_of_the_defect_or_described_below,_by_their_numbers_in_this_cell,_xyz_in_Å": "H 174: 0.00 0.00 0.00; O 73: -0.89 -0.17 -0.39; O 95: 1.61 -0.40 0.33; In 7: 0.39 -2.29 -0.29; Zn 62: 1.33 0.85 1.84; O 98: 0.18 2.26 0.91; In 37: -1.80 1.65 0.22; Zn 61: 1.98 0.44 -1.47; O 147: -0.74 -2.12 1.45; In 27: -0.53 0.02 -2.62; O 76: -1.96 0.62 2.35; O 77: 0.49 -2.05 -2.44; In 12: -2.74 -1.14 1.27; O 110: -3.58 0.54 0.10; O 132: -2.88 -2.13 -0.64; O 116: 2.95 2.05 -0.96; O 74: 2.36 -2.88 -0.38; In 22: 1.52 3.43 -0.20; O 99: 0.80 0.49 3.65; In 30: 3.29 -1.66 1.05; O 90: -2.76 0.18 -2.70; O 135: -2.11 2.86 -1.71", "about_this_form": ["In r²SCAN this form's highest filled level lies over the conduction edge or within 0.3 eV of it, so in a larger cell the band may take its electrons.", "Its H is bonded as at charge +1, and metals nearby trap the two further electrons. Except in Ga-rich films with no In, such forms nearly always lie over their site's form at +1 in HSE06, even with the Fermi level at the conduction edge."], "nuclei": [{"nucleus": "²H of atom 174", "is": "a hydroxyl's H", "neighbours_(and_how_many_O_each_metal_has)": "nearest O at 0.987 and 1.69 Å; its O has In at 2.12 Å (6 O), In at 2.27 Å (4 O), In at 2.48 Å (6 O)", "C_Q_MHz": {"r²SCAN": 0.22, "LAK": 0.218, "HSE06": 0.222}, "η": {"r²SCAN": 0.08, "LAK": 0.09, "HSE06": 0.08}}, {"nucleus": "¹⁷O of atom 73", "is": "a hydroxyl's O", "neighbours_(and_how_many_O_each_metal_has)": "In at 2.12 Å (6 O), In at 2.27 Å (4 O), In at 2.48 Å (6 O); H at 0.987 Å", "from_the_defect_Å": 0.99, "in_the_perfect_film": "Zn at 2.05 Å (4 O), In at 2.07 Å (6 O), In at 2.12 Å (6 O)", "moved_from_there_Å": 1.15, "in_the_perfect_film_in_r²SCAN": {"C_Q_MHz": 4.52, "η": 0.29}, "C_Q_MHz": {"r²SCAN": -4.26, "LAK": -4.7, "HSE06": 4.4}, "η": {"r²SCAN": 0.9, "LAK": 0.81, "HSE06": 0.96}}, {"nucleus": "¹¹⁵In of atom 27", "is": "a metal with a share of the trapped electrons", "neighbours": "O at 2.14, 2.24, 2.27 and 2.31 Å; nearest metal Zn at 2.80 Å", "from_the_defect_Å": 2.67, "in_the_perfect_film": "O at 2.07, 2.13, 2.15, 2.24, 2.27 and 2.30 Å; nearest metal Ga at 2.93 Å", "moved_from_there_Å": 1.22, "s_electrons_gained_in_r²SCAN": 0.18, "in_the_perfect_film_in_r²SCAN": {"C_Q_MHz": 159, "η": 0.74}, "C_Q_MHz": {"r²SCAN": 223, "LAK": 224, "HSE06": 234}, "η": {"r²SCAN": 0.92, "LAK": 0.94, "HSE06": 0.93}}, {"nucleus": "⁶⁷Zn of atom 61", "is": "a metal with a share of the trapped electrons", "neighbours": "O at 1.94, 1.98 and 2.02 Å; nearest metal In at 2.80 Å", "from_the_defect_Å": 2.51, "in_the_perfect_film": "O at 1.97, 2.00, 2.05 and 2.05 Å; nearest metal In at 3.08 Å", "moved_from_there_Å": 0.31, "s_electrons_gained_in_r²SCAN": 0.07, "in_the_perfect_film_in_r²SCAN": {"C_Q_MHz": -15.5, "η": 0.59}, "C_Q_MHz": {"r²SCAN": 19.2, "LAK": 18.5, "HSE06": 18.3}, "η": {"r²SCAN": 0.12, "LAK": 0.12, "HSE06": 0.12}}], "other_atoms_within_4_Å": {"columns": "the atom (and its neighbours), its distance from the defect in Å, C_Q in MHz in the perfect film in r²SCAN, the same here in r²SCAN, LAK and HSE06, and η here in r²SCAN", "rows": ["O 95 (In2Zn2) 1.69 2.17 -2.21 -2.14 -2.15 0.80", "In 7 (6 O, was 5 O) 2.34 275 -245 -243 -257 0.98", "Zn 62 (4 O) 2.42 -20.3 -21.0 -21.3 -21.7 0.41", "O 98 (In3Zn) 2.44 1.50 1.78 1.68 1.85 0.87", "In 37 (6 O) 2.46 269 262 261 275 0.45", "O 147 (In3) 2.67 4.99 4.10 3.76 4.32 0.48", "O 76 (In3Ga) 3.12 -3.12 -3.34 -3.24 -3.42 0.85", "O 77 (In3Ga) 3.22 2.96 3.03 2.91 3.14 0.32", "In 12 (6 O, was 7 O) 3.23 157 158 157 165 0.83", "O 110 (In3Zn) 3.63 3.93 3.15 2.92 3.29 0.16", "O 132 (In2Ga, was In3Ga) 3.64 2.30 4.81 4.46 5.06 0.76", "O 116 (In2Zn2) 3.71 1.98 1.65 -1.57 -1.73 0.99", "O 74 (In3) 3.74 2.15 2.77 2.49 2.98 0.35", "In 22 (5 O) 3.76 146 152 151 160 0.85", "O 99 (In3Zn) 3.77 1.50 1.59 1.40 1.72 0.85", "In 30 (6 O) 3.83 -106 -117 -117 -120 0.97", "O 90 (In2Ga) 3.87 4.95 6.04 5.72 6.21 0.37", "O 135 (In3Ga) 3.94 2.29 -2.04 -1.93 -2.20 0.91"]}, "run_times": ["r²SCAN ground state, with core levels and field gradients, in VASP, 2 runs (174 to 175 atoms): 749 to 1,057 s each on 16 vCPUs (AMD EPYC).", "LAK ground state, with core levels and field gradients, in VASP (175 atoms): 726 s on 16 vCPUs (Intel Xeon).", "HSE06 ground state, with core levels and field gradients, in VASP (175 atoms): 4,973 s on 16 vCPUs (AMD EPYC)."]}